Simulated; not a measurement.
{"formula": "Bi2S6O21", "space_group": "P-1", "property": "effective masses", "method": {"name": "r²SCAN without spin–orbit coupling or phonons, as the bare bands' conductivity masses, averaged over each edge's carriers at 300 K", "program": "The DFT code and BoltzTraP2 26.3.1"}, "notes": ["A carrier's mass is the harmonic mean over directions.", "The distance to the next band is the least at one k-point, among the states within 0.1 eV of the edge.", "A density-of-states mass gives the effective density of states at 300 K, and can lie under the conductivity mass where a band isn't parabolic.", "Spin–orbit coupling on its heavy atoms can change the masses markedly.", "Values are capped at 50 mₑ. A heavier mass is only rough, and the interpolation's noise can make it far too light.", "Coordinates of k are in the reciprocal axes of the conventional cell.", "The remaining notes are on the crystal's structure and ground state.", "With spin–orbit coupling a gap in r²SCAN is usually too narrow, so it needn't be nearer the real one than the gap without."], "caution": "Some of these results are doubtful; see the notes after them.", "structure": {"cell": {"a": 6.623, "b": 10.239, "c": 11.66, "alpha": 90.78, "beta": 96.42, "gamma": 94.46}, "sites": [["Bi", "2i", 0.0821, 0.0927, 0.2639], ["Bi", "2i", 0.3326, 0.4138, 0.7196], ["S", "2i", 0.0812, 0.8112, 0.4512], ["S", "2i", 0.1413, 0.445, 0.2375], ["S", "2i", 0.172, 0.1672, 0.9297], ["S", "2i", 0.2023, 0.6686, 0.9063], ["S", "2i", 0.4268, 0.0694, 0.7733], ["S", "2i", 0.4586, 0.7022, 0.5398], ["O", "2i", 0.0028, 0.9106, 0.1304], ["O", "2i", 0.0054, 0.5087, 0.6904], ["O", "2i", 0.0236, 0.422, 0.1108], ["O", "2i", 0.0314, 0.8035, 0.569], ["O", "2i", 0.0747, 0.2476, 0.6344], ["O", "2i", 0.16, 0.9409, 0.42], ["O", "2i", 0.1761, 0.7761, 0.8259], ["O", "2i", 0.1834, 0.1666, 0.0529], ["O", "2i", 0.206, 0.2969, 0.8826], ["O", "2i", 0.2148, 0.3203, 0.2734], ["O", "2i", 0.2256, 0.703, 0.0254], ["O", "2i", 0.2433, 0.0081, 0.707], ["O", "2i", 0.2609, 0.7162, 0.442], ["O", "2i", 0.306, 0.5423, 0.2217], ["O", "2i", 0.3455, 0.5789, 0.8708], ["O", "2i", 0.3702, 0.0881, 0.9049], ["O", "2i", 0.3736, 0.6258, 0.6294], ["O", "2i", 0.4087, 0.0141, 0.2096], ["O", "2i", 0.4178, 0.3733, 0.5282], ["O", "2i", 0.4577, 0.1683, 0.426], ["O", "2i", 0.4846, 0.1992, 0.7338]], "relaxed_in": "r²SCAN", "starting_structure": "a calculated one from the Materials Project"}, "values": {"electron_mass_mₑ": 2.6, "electron_masses_by_direction_mₑ": {"at 13° from b": 1.2, "at 14° from c": 4.3, "normal to the bc plane": 15}, "electron_density_of_states_mass_mₑ": 4.2, "effective_density_of_conduction_states_at_300_K_per_cm3": 2.2e+20, "conduction_bottom_at": "Γ", "distance_to_the_next_conduction_band_eV": 0.01, "hole_mass_mₑ": "over 50", "hole_masses_by_direction_mₑ": {"at 4° from [10−1]": 29, "at 3° from the normal to the ac plane": "over 50", "at 28° from [101]": "over 50"}, "hole_density_of_states_mass_mₑ": 14, "effective_density_of_valence_states_at_300_K_per_cm3": 1.4e+21, "valence_top_at": "zone-boundary point k = (0.5, 0, −0.5)", "distance_to_the_next_valence_band_eV": 0.03}, "ground_state": {"method": "r²SCAN", "program": "dft", "energy_above_hull_meV_per_atom": 0, "magnetic_order": "none"}, "notes_on_the_results": {"notes": ["Holes, whose edge lies at the zone-boundary point k = (0.5, 0, −0.5): 29.4 mₑ at 4° from [10−1], 56 at 3° from the normal to the ac plane and 150 at 28° from [101], with a harmonic mean of 51. Their density-of-states mass, with all bands and valleys, is 14.3 mₑ. At the edge's own wavevector, the next band lies 0.08 eV lower. Among the states within 0.1 eV of the edge, that vertical distance falls to about 0.03 eV.", "With spin–orbit coupling the conduction bottom is at a point near k = (−0.26, 0.16, 0.5), so the electrons' masses may differ from these.", "The remaining notes are on the crystal's structure and ground state.", "The ground state's band edges weren't searched for again with spin–orbit coupling, so its gap with that may be too wide.", "Without spin–orbit coupling, a wide gap in r²SCAN of an oxide of Bi is typically within about 10% of the measured edge of absorption."], "on_the_method": {"known_error": "We have no test on bands as narrow as its holes', whose masses depend strongly on the functional, and whose real carriers often hop as small polarons."}}, "run_times": {"this_property": ["r²SCAN single point with band energies, 5 runs (58 atoms, 16 k-points): from 32 s (bands at 38 k-points) to 2.2 min (bands at 264 k-points) on 16 vCPUs (AMD EPYC), summing to 8.9 min.", "BoltzTraP2, band interpolation and Boltzmann transport (58 atoms, 16 bands, 542 irreducible k-points): 10 s on 4 vCPUs (AMD EPYC).", "Together these used 2.4 vCPU-hours."]}}